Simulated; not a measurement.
{"formula": "Sr3Sc(BO3)3", "space_group": "R-3", "property": "quasiparticle band gap", "method": {"name": "G₀W₀ from r²SCAN, without phonons or spin–orbit coupling, but for the values that name the coupling", "program": "dft", "known_error": "In our tests on 11 crystals to which it gave over 7 eV, G₀W₀ from r²SCAN missed the measured band gap by 0.45 eV on average and by up to 0.9, and was too wide in all five oxides and too narrow in three of four fluorides."}, "notes": ["For the gap with spin–orbit coupling, each band edge is moved as the coupling moves it in r²SCAN.", "Excitons absorb light below this gap: by some tens of meV in a covalent semiconductor, by up to several tenths of an eV in an oxide, and by 1 to 4 eV where molecular ions or separate groups, such as NO₂⁻ or VO₄³⁻, hold them.", "The DFT code gives the quasiparticle levels, and our own scripts extrapolate them in plane waves and k-points and interpolate them onto a denser mesh of k-points.", "Coordinates of k are in the reciprocal axes of the conventional cell."], "caution": "Some of these results are doubtful; see the notes after them.", "values": {"band_gap_eV": 8.18, "gap_type": "indirect, but nearly direct", "valence_top_at": "zone-boundary point k = (0, 1, 0.5)", "conduction_bottom_at": "Γ", "least_direct_gap_eV": 8.23, "least_direct_gap_at": "Γ", "numerical_error_eV": 0.07, "quasiparticle_weight_at_valence_top": 0.79, "quasiparticle_weight_at_conduction_bottom": 0.81, "gap_between_the_same_states_in_r²SCAN_eV": 5.31, "gap_between_the_same_states_with_bare_exchange_eV": 17.5, "band_gap_with_spin_orbit_eV": 8.17, "least_direct_gap_with_spin_orbit_eV": 8.23}, "structure": {"cell": {"a": 12.119, "c": 9.193}, "sites": [["Sr", "18f", 0.0404, 0.4709, 0.3088], ["Sc", "3a", 0, 0, 0], ["Sc", "3b", 0, 0, 0.5], ["B", "18f", 0.0569, 0.1931, 0.2333], ["O", "18f", 0.006, 0.2646, 0.1857], ["O", "18f", 0.0338, 0.8788, 0.1394], ["O", "18f", 0.0526, 0.1645, 0.3799]], "relaxed_in": "r²SCAN", "starting_structure": "a measured one from the Crystallography Open Database"}, "ground_state": {"method": "r²SCAN", "program": "dft", "energy_above_hull_meV_per_atom": 0, "band_gap_eV": 5.3, "magnetic_order": "none"}, "notes_on_the_results": {"notes": ["Other k-points, in another valley or along a flat band, lie so near an edge in energy that whether the gap is direct is too close to tell. Taken at face value, the valence band is about as high at a point near k = (0.67, −0.56, 0.17) as at the zone-boundary point k = (0, 1, 0.5).", "In r²SCAN the valence-band top is at a point near k = (0.67, −0.56, 0.17), where G₀W₀'s band is too near its own top to tell which is higher.", "On 16 k-points, with the screening and the empty bands cut off at 100 eV, G₀W₀'s gap is an unconverged 7.91 eV. Extrapolating the mesh, from 8 and 16 points, changes that by −0.01 eV. Extrapolating the basis, by runs with harder PAW files and cutoffs of up to 260 eV on a coarser mesh, and by a remainder that is fitted to higher cutoffs in small cells, changes it by +0.27 eV. The numerical error is about ±0.07 eV, mostly from the basis.", "Leaving out phonons usually makes so wide a gap wider than the real one, but G₀W₀ itself can fall short here, and the two errors then partly cancel: against measured gaps with the phonons' narrowing removed, G₀W₀ from r²SCAN was 0.3 eV too narrow in MgO and 0.9 in LiF.", "Spin–orbit coupling changes r²SCAN's gap by under 0.02 eV."]}, "run_times": {"this_property": ["G₀W₀@r²SCAN quasiparticle energies with their ground state, 3 runs (32 atoms): from 17 s (2×2×2 k-mesh, 989 bands, 100 eV screening cutoff) to 45 s (1 k-point, 3,815 bands, 260 eV screening cutoff) on 16 vCPUs (AMD EPYC), summing to 91 s.", "G₀W₀@r²SCAN quasiparticle energies with their ground state, 3 runs (32 atoms, 1 k-point): from 11 s (989 bands, 100 eV screening cutoff) to 46 s (1,980 bands, 165 eV screening cutoff) on 4 vCPUs (AMD EPYC), summing to 80 s.", "r²SCAN single point with band energies, 2 runs (32 atoms, 3×3×3 k-mesh, bands at 2 k-points): 12 s each on 4 vCPUs (AMD EPYC).", "r²SCAN+SOC single point with band energies (32 atoms, 3×3×3 k-mesh, with a search for the band edges over many further k-points): 22 s on 16 vCPUs (AMD EPYC).", "Together these used 37 vCPU-minutes."]}}